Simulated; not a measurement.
{"formula": "CaMg3In9", "space_group": "C2/m", "property": "electric field gradients and quadrupole couplings", "method": {"name": "r²SCAN", "program": "dft", "known_error": "In our tests on 74 crystals, 83 quadrupole couplings of various elements lay typically 10% from the measured ones, and within 25% four times in five, though small ones can be far off."}, "notes": ["The gradients are for atoms at rest. Vzz is the tensor's principal value of largest size. A coupling is the size of eQVzz/h, for the isotope's tabulated quadrupole moment Q (Stone, IAEA, INDC(NDS)-0833, 2021). A site's number counts its element's sites in the structure's order.", "Spin–orbit coupling is left out, which can move the gradients at and beside In. In our tests it moved some heavy elements' by next to nothing, and Bi's in Bi₂Se₃ by over half."], "caution": "Some of these results are doubtful; see the notes after them.", "values": {"sites": {"Ca": {"Vzz_1e21_V_per_m2": 0.39, "asymmetry": 0.04, "isotope": "43Ca", "quadrupole_coupling_size_MHz": 0.384, "highest_NQR_line_MHz": 0.082}, "Mg1": {"Vzz_1e21_V_per_m2": -0.44, "asymmetry": 0.75, "isotope": "25Mg", "quadrupole_coupling_size_MHz": 2.12, "highest_NQR_line_MHz": 0.584}, "Mg2": {"Vzz_1e21_V_per_m2": 0.38, "asymmetry": 0.92, "isotope": "25Mg", "quadrupole_coupling_size_MHz": 1.83, "highest_NQR_line_MHz": 0.49}, "In1": {"Vzz_1e21_V_per_m2": -4.03, "asymmetry": 0.63, "Vzz_axis": "at 70° to its shortest bond (to In)", "isotope": "115In", "quadrupole_coupling_size_MHz": 75.3, "highest_NQR_line_MHz": 12.1}, "In2": {"Vzz_1e21_V_per_m2": 6.39, "asymmetry": 0.92, "Vzz_axis": "at 86° to its shortest bond (to Mg)", "isotope": "115In", "quadrupole_coupling_size_MHz": 119, "highest_NQR_line_MHz": 18.4}, "In3": {"Vzz_1e21_V_per_m2": 7.62, "asymmetry": 0.57, "Vzz_axis": "at 58° to its shortest bond (to Mg)", "isotope": "115In", "quadrupole_coupling_size_MHz": 142, "highest_NQR_line_MHz": 23.1}}}, "structure": {"cell": {"a": 6.186, "b": 14.92, "c": 7.747, "beta": 112.42}, "sites": [["Ca", "2a", 0, 0, 0], ["Mg", "2d", 0, 0.5, 0.5], ["Mg", "4e", 0.25, 0.25, 0], ["In", "2c", 0, 0, 0.5], ["In", "8j", 0.0971, 0.3916, 0.2141], ["In", "8j", 0.174, 0.1749, 0.3451]], "relaxed_in": "r²SCAN", "starting_structure": "a calculated one from the Alexandria database"}, "ground_state": {"method": "r²SCAN", "program": "dft", "energy_above_hull_meV_per_atom": 72, "magnetic_order": "none"}, "notes_on_the_results": {"notes": ["At In1, a coarser mesh of k-points changes the gradient by 6%.", "By Löwdin's projections, In1's p orbital along the axis of Vzz holds 0.84 electrons, and the two across it 0.65 each on average; In2's p orbital along the axis of Vzz holds 0.64 electrons, and the two across it 0.82 each on average; In3's p orbital along the axis of Vzz holds 0.58 electrons, and the two across it 0.76 each on average. These counts move charge from anions to cations, so they compare only between sites with like neighbours, and to about 0.03 electron. In our tests an imbalance of under 0.2 electron followed the gradient poorly.", "At Ca, Mg1 and Mg2, a coarser mesh of k-points may change the gradient by up to a quarter, or by 0.04 × 10²¹ V/m² where it is small.", "Where the asymmetry is near 1, Vzz's sign and axis say little."]}, "run_times": {"this_property": ["r²SCAN single point with electric field gradients, 2 runs (13 atoms): 23 s (320 k-points) and 34 s (648 k-points) on 16 vCPUs (Intel Xeon).", "r²SCAN single point (13 atoms, 324 k-points): 21 s on 16 vCPUs (Intel Xeon).", "Together these used 21 vCPU-minutes."]}}